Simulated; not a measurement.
{"formula": "Ca3Pd9AuB2", "space_group": "P-3m1", "property": "Mössbauer parameters", "of": {"nucleus": "197Au"}, "method": {"name": "r²SCAN", "program": "dft", "known_error": "Those of linear gold(I) were 11 to 38% too small, and those of square-planar gold(III) up to 1.9 mm/s off, most of all where the measured one is near zero."}, "notes": ["Spin–orbit coupling is left out, which can move the gradients at and beside Au. In our tests it moved some heavy elements' by next to nothing, and Bi's in Bi₂Se₃ by over half.", "The line was fitted to shifts from −1.47 to +2.45 mm/s, so one outside that range may be further off."], "values": {"sites": {"Au": {"isomer_shift_mm_per_s": null, "quadrupole_splitting_mm_per_s": -3.18, "Vzz_1e21_V_per_m2": -30.0, "asymmetry": 0, "Vzz_axis": "along c"}}}, "structure": {"cell": {"a": 5.752, "c": 9.21}, "sites": [["Ca", "1a", 0, 0, 0], ["Ca", "2d", "1/3", "2/3", 0.3842], ["Pd", "3e", 0.5, 0, 0], ["Pd", "6i", 0.1637, 0.8363, 0.7322], ["Au", "1b", 0, 0, 0.5], ["B", "2d", "1/3", "2/3", 0.854]], "relaxed_in": "r²SCAN", "starting_structure": "a calculated one from the Alexandria database"}, "ground_state": {"method": "r²SCAN", "program": "dft", "energy_above_hull_meV_per_atom": 94, "magnetic_order": "none"}, "notes_on_the_results": {"notes": ["The parameters are for atoms at rest. Velocities are for the γ ray of 77.3 keV. The splitting has the sign of eQVzz, for the ground level's tabulated quadrupole moment Q of +547 mb (Stone, IAEA, INDC(NDS)-0833, 2021).", "At Au the isomer shift comes out as +3.95 mm/s.", "By Löwdin's projections in the DFT code, Au's d orbitals hold 9.68 electrons, and dxy + dx²−y² − (dxz + dyz)/2 − dz² is +0.05, with z along the axis of Vzz. These counts move charge from anions to cations, so they compare only between sites with like neighbours, and to about 0.03 electron. A positive imbalance makes Vzz more positive, but uneven p orbitals, which aren't counted, often outweigh it.", "The isomer shift is against a source in Pt, from the density at the nucleus by a straight line that is fitted to the measured shifts of 12 sites. It misses those by nearly a fifth of their range, so the shift isn't given as a value."]}, "run_times": {"this_property": ["r²SCAN single point with electric field gradients (15 atoms, 847 k-points): 2.1 min on 4 vCPUs (Intel Xeon).", "r²SCAN single point with electric field gradients on a coarser k-mesh as a check (15 atoms, 450 k-points): 79 s on 4 vCPUs (Intel Xeon).", "r²SCAN single point (15 atoms, 450 k-points): 28 s on 16 vCPUs (Intel Xeon).", "Together these used 21 vCPU-minutes."]}}